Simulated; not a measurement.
{"formula": "Ca2Ir3In5", "space_group": "Cmc2_1", "property": "Mössbauer parameters", "of": {"nucleus": "193Ir"}, "method": {"name": "r²SCAN", "program": "dft", "known_error": "These runs use's own PAW data, which differ from the ground state's."}, "notes": ["Spin–orbit coupling is left out, which can move the gradients at and beside Ir and In. In our tests it moved some heavy elements' by next to nothing, and Bi's in Bi₂Se₃ by over half.", "Where the asymmetry is near 1, the signs and Vzz's axis say little."], "structure": {"cell": {"a": 4.444, "b": 26.326, "c": 7.341}, "sites": [["Ca", "4a", 0, 0.0254, 0], ["Ca", "4a", 0, 0.3257, 0.0789], ["Ir", "4a", 0, 0.1099, 0.755], ["Ir", "4a", 0, 0.2715, 0.5864], ["Ir", "4a", 0, 0.4528, 0.7833], ["In", "4a", 0, 0.0966, 0.3819], ["In", "4a", 0, 0.2068, 0.8784], ["In", "4a", 0, 0.2102, 0.2896], ["In", "4a", 0, 0.3754, 0.5255], ["In", "4a", 0, 0.4487, 0.1681]], "relaxed_in": "r²SCAN", "starting_structure": "a calculated one from the Alexandria database"}, "values": {"sites": {"Ir1": {"isomer_shift_mm_per_s": 0.66, "quadrupole_splitting_mm_per_s": 1.49, "Vzz_1e21_V_per_m2": 9.12, "asymmetry": 0.59, "Vzz_axis": "towards a neighbouring Ca"}, "Ir2": {"isomer_shift_mm_per_s": 0.14, "quadrupole_splitting_mm_per_s": -1.13, "Vzz_1e21_V_per_m2": -6.64, "asymmetry": 0.82, "Vzz_axis": "along a"}, "Ir3": {"isomer_shift_mm_per_s": 0.38, "quadrupole_splitting_mm_per_s": -1.46, "Vzz_1e21_V_per_m2": -9.05, "asymmetry": 0.51, "Vzz_axis": "at 64° to its shortest bond (to In)"}}, "mean_isomer_shift_mm_per_s": 0.39}, "ground_state": {"method": "r²SCAN", "program": "dft", "energy_above_hull_meV_per_atom": 43, "magnetic_order": "none"}, "notes_on_the_results": {"notes": ["The parameters are for atoms at rest. Velocities are for the γ ray of 73 keV. The splitting has the sign of eQVzz, for the ground level's tabulated quadrupole moment Q of +751 mb (Stone, IAEA, INDC(NDS)-0833, 2021). A site's number counts its element's sites in the structure's order.", "By Löwdin's projections in the DFT code, Ir1's d orbitals hold 8.32 electrons, and dxy + dx²−y² − (dxz + dyz)/2 − dz² is −0.14, with z along the axis of Vzz; Ir2's d orbitals hold 8.29 electrons, and dxy + dx²−y² − (dxz + dyz)/2 − dz² is 0.00, with z along the axis of Vzz; Ir3's d orbitals hold 8.31 electrons, and dxy + dx²−y² − (dxz + dyz)/2 − dz² is +0.03, with z along the axis of Vzz. These counts move charge from anions to cations, so they compare only between sites with like neighbours, and to about 0.03 electron. A positive imbalance makes Vzz more positive, but uneven p orbitals, which aren't counted, often outweigh it.", "The isomer shift is against Ir metal, from the density at the nucleus by a straight line that is fitted to the measured shifts of 7 sites. So few sites make the known error itself unsure, and five of them are complex ions, which we calculated in salts of our own choice."]}, "run_times": {"this_property": ["r²SCAN single point with electric field gradients (20 atoms, 450 k-points): 4.7 min on 4 vCPUs (Intel Xeon).", "r²SCAN single point with electric field gradients on a coarser k-mesh as a check (20 atoms, 288 k-points): 4.7 min on 4 vCPUs (Intel Xeon).", "r²SCAN single point (20 atoms, 288 k-points): 96 s on 16 vCPUs (Intel Xeon).", "Together these used 63 vCPU-minutes."]}}